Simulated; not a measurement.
{"formula": "SrMg8Pd4", "space_group": "I4/mmm", "property": "Bader charges", "method": {"name": "r²SCAN, with Bader's analysis of the density", "program": "our DFT code", "known_error": "In our tests on over 100 crystals, our DFT code's and VASP's mean charges of an element differed by 0.01 e in the median, and by about 0.3 e at most, in perchlorates, where our DFT code's match a calculation with all the electrons."}, "notes": ["Sites are numbered by element in the order of the structure's list, and are given only where an element's atoms differ by 0.05 e or more.", "A Bader charge is not an oxidation state: in a salt it's usually smaller, and in an alloy it also counts how the atoms share the space.", "Our own script averages the atoms' charges, and gives any maximum of the density on a bond between two like atoms of a non-metal or metalloid to those atoms.", "Electrons between the atoms, as in an electride, count as an atom's unless the density has a maximum there."], "values": {"mean_charges_e": {"Sr": 1.26, "Mg": 1.26, "Pd": -2.84}, "charges_of_unlike_sites_e": {"Mg1": 1.22, "Mg2": 1.3}, "mean_basin_volumes_Å3": {"Sr": 20.1, "Mg": 9.4, "Pd": 40.0}}, "structure": {"cell": {"a": 9.484, "c": 5.678}, "sites": [["Sr", "2a", 0, 0, 0], ["Mg", "8i", 0.3387, 0, 0], ["Mg", "8j", 0.2747, 0.5, 0], ["Pd", "8f", 0.25, 0.25, 0.25]], "relaxed_in": "r²SCAN", "starting_structure": "a calculated one from the Alexandria database"}, "ground_state": {"method": "r²SCAN", "program": "our DFT code", "energy_above_hull_meV_per_atom": 39, "magnetic_order": "none"}, "run_times": {"this_property": ["Our DFT code, r²SCAN single point with Bader charges (13 atoms, 360 k-points): 30 s on 4 vCPUs (AMD EPYC)."]}}